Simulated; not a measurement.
{"formula": "YInCl4", "space_group": "C2/c", "property": "effective masses", "method": {"name": "r²SCAN+rVV10 without spin–orbit coupling or phonons, as the bare bands' conductivity masses, averaged over each edge's carriers at 300 K", "program": "The DFT code and BoltzTraP2 26.3.1", "known_error": "In our tests against HSE06 with spin–orbit coupling, r²SCAN's mean masses were 8% off for the electrons of 12 semiconductors and 13% off for the holes of nine, which were mostly too light."}, "notes": ["A carrier's mass is the harmonic mean over directions.", "The distance to the next band is the least at one k-point, among the states within 0.1 eV of the edge.", "Coordinates of k are in the reciprocal axes of the conventional cell.", "The remaining notes are on the crystal's structure and ground state.", "The gap of a halide in r²SCAN+rVV10 is typically 25 to 35% too narrow, by our tests."], "structure": {"cell": {"a": 15.948, "b": 6.421, "c": 7.082, "beta": 106.46}, "sites": [["Y", "4c", 0.25, 0.25, 0], ["In", "4e", 0, 0.2674, 0.25], ["Cl", "8f", 0.0962, 0.0941, 0.9604], ["Cl", "8f", 0.1906, 0.4141, 0.6417]], "relaxed_in": "r²SCAN+rVV10", "starting_structure": "a calculated one from the Alexandria database"}, "values": {"electron_mass_mₑ": 2.0, "electron_masses_by_direction_mₑ": {"along b": 1.4, "along c": 1.7, "normal to the bc plane": 5.0}, "electron_density_of_states_mass_mₑ": 2.8, "effective_density_of_conduction_states_at_300_K_per_cm3": 1.2e+20, "conduction_bottom_at": "zone-boundary point k = (0.5, 0.5, −0.5)", "distance_to_the_next_conduction_band_eV": 0.0, "hole_mass_mₑ": 2.5, "hole_masses_by_direction_mₑ": {"at 19° from c": 1.2, "along b": 4.6, "at 19° from the normal to the bc plane": 7.2}, "hole_density_of_states_mass_mₑ": 3.0, "effective_density_of_valence_states_at_300_K_per_cm3": 1.3e+20, "valence_top_at": "Γ", "distance_to_the_next_valence_band_eV": 0.5}, "ground_state": {"method": "r²SCAN+rVV10", "program": "dft", "energy_above_hull_meV_per_atom": 25, "magnetic_order": "none"}, "run_times": {"this_property": ["r²SCAN+rVV10 single point with band energies, 5 runs (12 atoms, 36 k-points): from 7 s (bands at 58 k-points) to 19 s (bands at 320 k-points) on 16 vCPUs, summing to 52 s.", "BoltzTraP2, band interpolation and Boltzmann transport (12 atoms, 6 bands, 392 irreducible k-points): 4 s on 4 vCPUs (AMD EPYC).", "Together these used 14 vCPU-minutes."]}}